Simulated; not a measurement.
{"formula": "YRh2PdB", "space_group": "P4/mmm", "property": "electric field gradients and quadrupole couplings", "method": {"name": "r²SCAN", "program": "our DFT code", "known_error": "In our tests on 74 crystals, 83 quadrupole couplings of various elements lay typically 10% from the measured ones, and within 25% four times in five, though small ones can be far off."}, "notes": ["The gradients are for atoms at rest. Vzz is the tensor's principal value of largest size. A coupling is the size of eQVzz/h, for the isotope's tabulated quadrupole moment Q (Stone, IAEA, INDC(NDS)-0833, 2021).", "The gradient at Pd is what is left of large parts that cancel. In our repeats of gradients over 0.3 × 10²¹ V/m² that passed our other checks, our DFT code's and VASP's sizes differed by over a quarter at 3 of 36 sites of Pd and 12 of 55 of Pt."], "caution": "Some of these results are doubtful; see the notes after them.", "structure": {"cell": {"a": 4.192, "c": 4.218}, "sites": [["Y", "1a", 0, 0, 0], ["Rh", "2e", 0, 0.5, 0.5], ["Pd", "1c", 0.5, 0.5, 0], ["B", "1d", 0.5, 0.5, 0.5]], "relaxed_in": "r²SCAN", "starting_structure": "a calculated one from the Open Quantum Materials Database"}, "values": {"sites": {"Y": {"Vzz_1e21_V_per_m2": -1.22, "asymmetry": 0.0}, "Rh": {"Vzz_1e21_V_per_m2": 4.39, "asymmetry": 0.52}, "Pd": {"Vzz_1e21_V_per_m2": -5.36, "asymmetry": 0.0, "isotope": "105Pd", "quadrupole_coupling_size_MHz": 85.5, "highest_NQR_line_MHz": 25.7}, "B": {"Vzz_1e21_V_per_m2": 0.4, "asymmetry": 0.0, "Vzz_axis": "along c (towards a neighbouring Pd)", "isotope": "11B", "quadrupole_coupling_size_MHz": 0.397, "highest_NQR_line_MHz": 0.199}}}, "ground_state": {"method": "r²SCAN", "program": "our DFT code", "energy_above_hull_meV_per_atom": 0, "magnetic_order": "none"}, "notes_on_the_results": {"notes": ["By Löwdin's projections, B's p orbital along the axis of Vzz holds 0.85 electrons, and the two across it 0.86 each on average. These counts move charge from anions to cations, so they compare only between sites with like neighbours, and to about 0.03 electron. In our tests an imbalance of under 0.2 electron followed the gradient poorly.", "At Y, Rh and Pd, a coarser mesh of k-points may change the gradient by up to a quarter, or by 0.04 × 10²¹ V/m² where it is small."]}, "run_times": {"this_property": ["Our DFT code, r²SCAN single point with electric field gradients, 2 runs (5 atoms): 17 s (2,420 k-points) and 23 s (5,096 k-points) on 4 vCPUs (AMD EPYC).", "Our DFT code, r²SCAN single point (5 atoms, 1,152 k-points): 13 s on 4 vCPUs (AMD EPYC).", "Together these used 3.5 vCPU-minutes."]}}